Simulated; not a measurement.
{"formula": "ZnIr2S4", "space_group": "Fd-3m", "property": "infrared spectrum", "method": {"name": "r²SCAN, from the harmonic vibrations at Γ and the Born charges", "program": "dft", "known_error": "In our tests of r²SCAN on 200 measured infrared and Raman lines of 41 crystals, half of the frequencies were within 1.6% and nine in ten within 7%, soft ones worst, but no intensity was compared with a measurement."}, "notes": ["By symmetry, the optical modes are A1g + Eg + 3T2g, seen in Raman spectra alone; 4T1u, seen in infrared spectra alone; and 2A2u + 2Eu + T1g + 2T2u, seen in neither.", "Only a few kinds of bond are examined in naming a mode's motion, so it may also stretch others.", "The lines are at their harmonic, transverse frequencies. Stability away from Γ wasn't calculated. Intensities are areas, averaged over directions and for a mole of the formula as it's written. A relative one has the largest as 100, and is null where symmetry forbids the line. Only the main shares of the kinetic energy are given.", "The values leave out spin–orbit coupling.", "The remaining notes are on the crystal's structure and ground state.", "The gap in r²SCAN is typically 20 to 30% too narrow, by our tests."], "values": {"infrared_active_lines": 4, "strongest_line_cm-1": 326, "its_intensity_km_per_mol": 222, "total_intensity_km_per_mol": 382, "highest_polar_longitudinal_frequency_cm-1": 360, "lines": [{"frequency_cm-1": 111, "symmetry": "T2u", "relative_intensity": null, "raman_active": false, "kinetic_energy": "Ir 88%"}, {"frequency_cm-1": 126, "symmetry": "T2g", "relative_intensity": null, "raman_active": true, "kinetic_energy": "Zn 93%"}, {"frequency_cm-1": 127, "symmetry": "T1u", "relative_intensity": 39, "raman_active": false, "kinetic_energy": "Zn 71%, Ir 24%"}, {"frequency_cm-1": 180, "symmetry": "Eu", "relative_intensity": null, "raman_active": false, "kinetic_energy": "Ir 98%"}, {"frequency_cm-1": 182, "symmetry": "T1u", "relative_intensity": 10, "raman_active": false, "kinetic_energy": "Ir 85%"}, {"frequency_cm-1": 227, "symmetry": "A2u", "relative_intensity": null, "raman_active": false, "kinetic_energy": "Ir 98%"}, {"frequency_cm-1": 305, "symmetry": "T1g", "relative_intensity": null, "raman_active": false, "kinetic_energy": "S 100%", "motion": "stretches Ir–S"}, {"frequency_cm-1": 320, "symmetry": "Eg", "relative_intensity": null, "raman_active": true, "kinetic_energy": "S 100%", "motion": "stretches Ir–S"}, {"frequency_cm-1": 320, "symmetry": "T2u", "relative_intensity": null, "raman_active": false, "kinetic_energy": "S 88%", "motion": "stretches Ir–S"}, {"frequency_cm-1": 326, "symmetry": "T1u", "relative_intensity": 100, "raman_active": false, "kinetic_energy": "S 86%", "motion": "stretches Zn–S and Ir–S"}, {"frequency_cm-1": 336, "symmetry": "Eu", "relative_intensity": null, "raman_active": false, "kinetic_energy": "S 98%", "motion": "stretches Ir–S"}, {"frequency_cm-1": 345, "symmetry": "T2g", "relative_intensity": null, "raman_active": true, "kinetic_energy": "S 93%"}, {"frequency_cm-1": 359, "symmetry": "T1u", "relative_intensity": 23, "raman_active": false, "kinetic_energy": "S 84%, Ir 16%", "motion": "stretches Ir–S"}, {"frequency_cm-1": 361, "symmetry": "A2u", "relative_intensity": null, "raman_active": false, "kinetic_energy": "S 98%", "motion": "stretches Zn–S and Ir–S"}, {"frequency_cm-1": 387, "symmetry": "T2g", "relative_intensity": null, "raman_active": true, "kinetic_energy": "S 100%", "motion": "stretches Ir–S"}, {"frequency_cm-1": 404, "symmetry": "A1g", "relative_intensity": null, "raman_active": true, "kinetic_energy": "S 100%"}]}, "structure": {"origin_choice": 2, "cell": {"a": 9.996}, "sites": [["Zn", "8a", 0.125, 0.125, 0.125], ["Ir", "16d", 0.5, 0.5, 0.5], ["S", "32e", 0.2633, 0.2633, 0.2633]], "relaxed_in": "r²SCAN", "starting_structure": "a calculated one from the Open Quantum Materials Database"}, "ground_state": {"method": "r²SCAN", "program": "dft", "energy_above_hull_meV_per_atom": 3, "magnetic_order": "none"}, "notes_on_the_results": {"notes": ["The Born charges, as means over directions and each element's atoms, are 1.94 for Zn, 0.48 for Ir and −0.73 for S. A line's dipole needn't follow from the mean Born charges, since their principal values run from 0.19 to 1.06 for Ir. A flat surface's strongest phonon polariton, at which the permittivity is −1, lies at 329 cm⁻¹."]}, "run_times": {"this_property": ["r²SCAN DFPT Γ-point phonons, permittivity and Born charges with their ground state (14 atoms, 5×5×5 k-mesh, further k-points of its own for the field's response): 62 s on 16 vCPUs (AMD EPYC)."]}}